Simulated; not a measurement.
{"formula": "K2Cd(CN)4", "space_group": "Fd-3m", "property": "the elastic constants, and the bulk, shear and Young's moduli", "method": {"name": "small strains, starting from the crystal as relaxed in LAK", "program": "VASP 6.6.1", "run_in": "LAK", "as_run": ["VASP strained the relaxed crystal, in LAK."], "in_general": "The cell is strained slightly along each independent direction, its atoms are relaxed, and the elastic constants are read from the stresses, in the ground state's own method and magnetic order. The moduli are Hill's means for a dense polycrystal at 0 K. They say how a perfect crystal gives at first, and nothing of when it yields or breaks. Our DFT code, VASP or ABINIT gives the forces and stresses, and our own scripts fit the constants to them. Outside our DFT code they also relax the atoms, and they correct VASP's stress for its cutoff."}, "notes": ["VASP strained the relaxed crystal, in LAK."], "caution": "Some of these results are doubtful; see the notes after them.", "structure": {"origin_choice": 2, "cell": {"a": 12.8}, "sites": [["K", "16c", 0, 0, 0], ["Cd", "8b", 0.375, 0.375, 0.375], ["C", "32e", 0.274, 0.274, 0.274], ["N", "32e", 0.2214, 0.2214, 0.2214]], "relaxed_in": "LAK", "starting_structure": "a calculated one from the Materials Project"}, "values": {"bulk_modulus_in_GPa": 22, "shear_modulus_in_GPa": 2, "Young's_modulus_in_GPa": 5}, "notes_on_the_results": {"notes": ["Elastic constants in GPa (atoms relaxed under strains of about 1%): C₁₁ = 26.8, C₁₂ = 19.7, C₄₄ = 1.0.", "A polycrystal, by Hill's mean: bulk modulus 22.0 GPa, shear modulus 1.7 GPa, Young's modulus 5.0 GPa, Poisson's ratio 0.46. The crystal is so anisotropic that the mean is only a rough guide, since Reuss's and Voigt's bounds put the shear modulus between 1.4 and 2.0 GPa."]}, "run_times": {"this_calculation": ["The learned potential PET-OMat, finite-difference Hessian to precondition DFT's relaxation, 3 runs (22 atoms): 8 to 9 s each on 4 vCPUs (Intel Xeon), summing to 26 s.", "VASP, LAK relaxation in a fixed cell for the elastic constants, 3 runs (22 atoms, 4×4×4 k-mesh): from 6.3 min (2 steps) to 48 min (8 steps) on 16 vCPUs, summing to 75 min.", "Together these used 20 vCPU-hours."]}}